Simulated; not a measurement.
{"formula": "ZnMoN2", "space_group": "P6_3/mmc", "property": "elastic stiffness", "method": {"name": "r²SCAN, from the stresses under strains of about 1% with the atoms relaxed, at 0 K", "program": "dft", "known_error": "In our tests of r²SCAN on semiconductors and insulators without moments, the bulk modulus was typically 6% from the measured one (167 crystals), and the shear modulus 4%, mostly too high (57)."}, "notes": ["The constants are the independent ones, in Voigt's notation, with x along a and y in the plane of a and b.", "The first three moduli are a polycrystal's, as Hill's means of Reuss's and Voigt's bounds, and they give the sound speeds and the Debye temperature. The hydrostatic bulk modulus is a single crystal's, in the limit of zero pressure. The minimum conductivity is Cahill's estimate of what vibrations alone would carry in the same solid fully disordered, at high temperature, and isn't the crystal's.", "An elastically stable crystal can still have unstable vibrations."], "caution": "The crystal's structure or ground state is in some doubt; see the notes after the results.", "values": {"bulk_modulus_GPa": 276, "shear_modulus_GPa": 121, "young_modulus_GPa": 317, "poisson_ratio": 0.31, "elastically_stable": true, "elastic_constants_GPa": {"C11": 535, "C12": 202, "C13": 129, "C33": 502, "C44": 67.8}, "density_g_per_cm3": 8.05, "hydrostatic_bulk_modulus_GPa": 275, "bulk_modulus_bounds_GPa": [275, 277], "shear_modulus_bounds_GPa": [108, 134], "universal_anisotropy_index": 1.3, "bulk_over_shear_modulus": 2.28, "young_moduli_along_x_y_z_GPa": [445, 445, 457], "linear_compressibilities_along_x_y_z_per_TPa": [1.11, 1.11, 1.42], "longitudinal_sound_speed_km_per_s": 7.37, "transverse_sound_speed_km_per_s": 3.88, "mean_sound_speed_km_per_s": 4.34, "debye_temperature_K": 604, "minimum_lattice_thermal_conductivity_W_per_m_K": 1.8}, "structure": {"cell": {"a": 2.905, "c": 10.694}, "sites": [["Zn", "2a", 0, 0, 0], ["Mo", "2c", "1/3", "2/3", 0.25], ["N", "4f", "1/3", "2/3", 0.6294]], "relaxed_in": "r²SCAN", "starting_structure": "a calculated one from the Open Quantum Materials Database"}, "ground_state": {"method": "r²SCAN", "program": "dft", "energy_above_hull_meV_per_atom": 22, "magnetic_order": "none"}, "notes_on_the_results": {"notes": ["The remaining notes are on the crystal's structure and ground state.", "Another structure of this formula, one from the Materials Project in space group P6_3mc, lies 15 meV per atom below the crystal.", "In r²SCAN, a gap as narrow as this crystal's is often half the real one, or less."]}, "run_times": {"this_property": ["r²SCAN relaxation in a fixed cell for the elastic constants, 4 runs (8 atoms, 3,703 k-points): from 16 s (3 steps) to 96 s (5 steps) on 16 vCPUs (AMD EPYC), summing to 3.8 min."]}}